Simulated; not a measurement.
{"material": "amorphous Nb₀.₈Hf₀.₂O₂.₄ on InAs", "family": "amorphous insulators on silicon, germanium and other cubic channels", "design": {"channel": "InAs", "host": "Nb", "guest": "Hf", "share": 0.2, "nitrogen": 0}, "what": "one periodic stack of amorphous Nb₀.₈Hf₀.₂O₂.₄ and InAs(001), with two interfaces", "formula": "Hf9In48Nb36As40O120", "method": "A stack is periodic, with two abrupt interfaces on InAs(001), and has no native oxide, interlayer, hydrogen or fixed charge. Both of the channel's faces end in In. The insulator has just enough extra anions to take the electrons of the faces' cut bonds. The insulator was melted and quenched between the faces by the learned potential PET-MAD, with every mass set to 25 u, under restraints that keep the channel whole, its back bonds free of anions, the anions apart and the film unpolarised. Then r²SCAN relaxed it for up to about eight steps at one k-point, with the channel's inner planes held, and lined up the two sides by the potentials at their atoms. The insulator's edges are medians over 6 cells of the glass alone, which PET-MAD quenched and r²SCAN relaxed. They are from PBE0 with 1/ε∞ of exact exchange, in one snapshot of PET-MAD's zero-point and 300 K vibrations. The channel's edges are HSE06's at r²SCAN's lattice, with the valence edge raised as spin–orbit coupling raises r²SCAN's. The code is our DFT code, but for the channel's lattice and spin–orbit shift and the glass's ε∞, which are VASP's.", "check_against_measurements": {"summary": "This method failed its check, against internal photoemission from one group on 12 channels and photoemission from seven groups on silicon. Between channels, a change in the insulator's conduction edge over the channel's valence edge was 0.68 eV off (root mean square), where 0.5 was allowed and predicting no change gives 0.70. A change of insulator was 0.69 eV off for electrons, against 0.64, and 0.87 for holes, against 0.92. Without silica, both were about twice as far off as predicting no change. Against internal photoemission, the conduction edges of insulators other than silica lay 0.5 eV too low on silicon, on average, and 0.5 eV too high on germanium. Barriers for holes were 0.7 eV too high on average, and Al₂O₃'s and HfO₂'s on silicon 0.9 to 2.3 eV too high. Nine of the alloy channels weren't compared, SiGe among them. The channel's gap, which the barrier for electrons subtracts, is unchecked, as are the density, the permittivity and the bonds.", "properties": {}}, "caveats": ["The potential feels no long-range field, and it sets where the ions near the interface end up, and so the interface's dipole. Melting eight pairs again in r²SCAN moved their mean barriers by up to 0.7 eV, and the standard errors leave that out.", "A stack has a gap if r²SCAN gives it over 0.3 eV at its one k-point. The others are averaged in, and the mean is unsound if they are the majority.", "By our own rule, a cell is partly crystallised if its cations' strongest Bragg peak is over half a perfect crystal's. Glassy ones have 0.15 to 0.4 of it, and some lie between.", "The hybrid's gaps of these glasses can miss those of real films by about 2 eV either way. Silica's is 9.9 eV against a measured 8.9 (Afanas'ev and Stesmans, 2000)."], "this_stack": {"electron_barrier_ev": 2.042, "hole_barrier_ev": 2.863, "r2scan_gap_at_one_k_point_ev": 1.132}, "mean_of_all_stacks": {"electron_barrier_ev": 2.033, "hole_barrier_ev": 2.87, "percent_with_a_gap": 100.0}, "partly_crystallised": false, "strongest_bragg_peak_of_the_cations": 0.2, "mean_atom_of_the_channel_faces": {"bonds_to_insulator_anions": 2.688, "bonds_to_insulator_cations": 0.0, "bonds_along_the_face": 0.0, "share_with_under_four_bonds": 0.0}, "largest_force_left_ev_angstrom": 0.114, "quench_ps": 13.8, "structure_from_learned_potential": {"lattice_angstrom": [[12.219, 0.0, 0.0], [0.0, 12.219, 0.0], [0.0, 0.0, 39.511]], "sites_fractional": [["In", 0.9811, 0.0131, 0.3826], ["In", 0.216, 0.2193, 0.3803], ["In", 0.9792, 0.5302, 0.4037], ["In", 0.2087, 0.7495, 0.3862], ["In", 0.4891, 0.0039, 0.3913], ["In", 0.777, 0.2918, 0.3817], ["In", 0.4669, 0.4945, 0.3936], ["In", 0.7579, 0.7591, 0.3812], ["As", 0.1169, 0.3871, 0.3512], ["As", 0.3733, 0.1187, 0.3473], ["As", 0.1138, 0.8878, 0.3457], ["As", 0.3569, 0.6244, 0.3497], ["As", 0.612, 0.3876, 0.3502], ["As", 0.8621, 0.1359, 0.3445], ["As", 0.6116, 0.8782, 0.3504], ["As", 0.8766, 0.6151, 0.3488], ["In", 0.0075, 0.2576, 0.3096], ["In", 0.2498, 0.9979, 0.3075], ["In", 0.9959, 0.7471, 0.3093], ["In", 0.2469, 0.4942, 0.3098], ["In", 0.5009, 0.2516, 0.31], ["In", 0.7412, 0.9959, 0.309], ["In", 0.4907, 0.7417, 0.3113], ["In", 0.7456, 0.4984, 0.3091], ["As", 0.125, 0.125, 0.2706], ["As", 0.375, 0.375, 0.2706], ["As", 0.125, 0.625, 0.2706], ["As", 0.375, 0.875, 0.2706], ["As", 0.625, 0.125, 0.2706], ["As", 0.875, 0.375, 0.2706], ["As", 0.625, 0.625, 0.2706], ["As", 0.875, 0.875, 0.2706], ["In", 0.0, 0.0, 0.2319], ["In", 0.25, 0.25, 0.2319], ["In", 0.0, 0.5, 0.2319], ["In", 0.25, 0.75, 0.2319], ["In", 0.5, 0.0, 0.2319], ["In", 0.75, 0.25, 0.2319], ["In", 0.5, 0.5, 0.2319], ["In", 0.75, 0.75, 0.2319], ["As", 0.125, 0.375, 0.1933], ["As", 0.375, 0.125, 0.1933], ["As", 0.125, 0.875, 0.1933], ["As", 0.375, 0.625, 0.1933], ["As", 0.625, 0.375, 0.1933], ["As", 0.875, 0.125, 0.1933], ["As", 0.625, 0.875, 0.1933], ["As", 0.875, 0.625, 0.1933], ["In", 0.0, 0.25, 0.1546], ["In", 0.25, 0.0, 0.1546], ["In", 0.0, 0.75, 0.1546], ["In", 0.25, 0.5, 0.1546], ["In", 0.5, 0.25, 0.1546], ["In", 0.75, 0.0, 0.1546], ["In", 0.5, 0.75, 0.1546], ["In", 0.75, 0.5, 0.1546], ["As", 0.125, 0.125, 0.116], ["As", 0.375, 0.375, 0.116], ["As", 0.125, 0.625, 0.116], ["As", 0.375, 0.875, 0.116], ["As", 0.625, 0.125, 0.116], ["As", 0.875, 0.375, 0.116], ["As", 0.625, 0.625, 0.116], ["As", 0.875, 0.875, 0.116], ["In", 0.0072, 0.9926, 0.0802], ["In", 0.2616, 0.2428, 0.0753], ["In", 0.9952, 0.5042, 0.0779], ["In", 0.2547, 0.7484, 0.0802], ["In", 0.4959, 0.0022, 0.0752], ["In", 0.7434, 0.2566, 0.0797], ["In", 0.5012, 0.4991, 0.0792], ["In", 0.7512, 0.7485, 0.0769], ["As", 0.1192, 0.3698, 0.0417], ["As", 0.3949, 0.1392, 0.0297], ["As", 0.1443, 0.8831, 0.0429], ["As", 0.379, 0.6266, 0.0426], ["As", 0.6377, 0.3934, 0.04], ["As", 0.8731, 0.1217, 0.0485], ["As", 0.6238, 0.8711, 0.0396], ["As", 0.8756, 0.6243, 0.0357], ["In", 0.9866, 0.2411, 0.0075], ["In", 0.2358, 0.0262, 0.9999], ["In", 0.0146, 0.7599, 0.0079], ["In", 0.2218, 0.5224, 0.0114], ["In", 0.5587, 0.278, 0.9908], ["In", 0.7421, 0.0257, 0.0076], ["In", 0.4865, 0.7536, 0.9992], ["In", 0.7777, 0.4765, 0.9937], ["O", 0.7265, 0.4168, 0.6167], ["O", 0.4269, 0.8079, 0.8721], ["O", 0.8999, 0.8487, 0.3941], ["O", 0.0562, 0.1816, 0.4032], ["Hf", 0.5989, 0.8145, 0.8636], ["Nb", 0.8776, 0.9344, 0.8762], ["O", 0.7419, 0.589, 0.821], ["O", 0.5611, 0.575, 0.7737], ["Hf", 0.6513, 0.09, 0.8754], ["O", 0.2851, 0.6828, 0.4543], ["O", 0.7662, 0.5267, 0.4224], ["O", 0.1579, 0.9665, 0.9552], ["O", 0.7163, 0.9347, 0.8921], ["O", 0.4551, 0.3759, 0.96], ["O", 0.2074, 0.4198, 0.6432], ["O", 0.244, 0.6956, 0.7175], ["O", 0.0071, 0.5591, 0.6181], ["O", 0.5604, 0.5078, 0.9059], ["O", 0.1934, 0.7723, 0.9146], ["O", 0.263, 0.1287, 0.5049], ["O", 0.3311, 0.4235, 0.8997], ["O", 0.6417, 0.5728, 0.4789], ["Nb", 0.142, 0.354, 0.6844], ["Nb", 0.8709, 0.1653, 0.8074], ["Nb", 0.3883, 0.2356, 0.5792], ["O", 0.2257, 0.7677, 0.7887], ["Nb", 0.9504, 0.5108, 0.7018], ["O", 0.9458, 0.0062, 0.4342], ["Nb", 0.1277, 0.1853, 0.5146], ["O", 0.9191, 0.5428, 0.8673], ["O", 0.7412, 0.1814, 0.908], ["Nb", 0.2155, 0.5312, 0.4461], ["O", 0.588, 0.9652, 0.8418], ["O", 0.5985, 0.7822, 0.918], ["O", 0.6915, 0.3625, 0.9572], ["O", 0.7388, 0.9446, 0.962], ["Nb", 0.6451, 0.3658, 0.5794], ["O", 0.1174, 0.4134, 0.5824], ["O", 0.1837, 0.6715, 0.6435], ["O", 0.5121, 0.8993, 0.9708], ["O", 0.9154, 0.3663, 0.4067], ["O", 0.9593, 0.9999, 0.9108], ["O", 0.4826, 0.5047, 0.8425], ["Nb", 0.234, 0.6465, 0.7633], ["O", 0.5203, 0.6181, 0.9606], ["Nb", 0.704, 0.4455, 0.4534], ["O", 0.1013, 0.3453, 0.5256], ["O", 0.9159, 0.8676, 0.4826], ["O", 0.1021, 0.5307, 0.6885], ["O", 0.9908, 0.6879, 0.7086], ["O", 0.2487, 0.6065, 0.8546], ["O", 0.9031, 0.3376, 0.9154], ["O", 0.6848, 0.1652, 0.9799], ["Nb", 0.919, 0.0212, 0.48], ["O", 0.345, 0.5482, 0.7781], ["O", 0.6167, 0.8416, 0.7749], ["Hf", 0.6949, 0.9581, 0.8006], ["O", 0.4415, 0.985, 0.4424], ["O", 0.8872, 0.7866, 0.8863], ["O", 0.7499, 0.4122, 0.8699], ["O", 0.906, 0.2061, 0.4634], ["Nb", 0.1565, 0.5379, 0.6164], ["O", 0.9022, 0.1398, 0.9632], ["O", 0.9881, 0.2534, 0.6085], ["O", 0.7882, 0.6448, 0.605], ["O", 0.5393, 0.6341, 0.4152], ["O", 0.7937, 0.0629, 0.8451], ["O", 0.2224, 0.5139, 0.4939], ["Nb", 0.6127, 0.9306, 0.9383], ["Nb", 0.014, 0.0139, 0.9572], ["O", 0.6281, 0.4089, 0.8128], ["O", 0.122, 0.1984, 0.6688], ["Nb", 0.0837, 0.0272, 0.683], ["O", 0.1308, 0.6536, 0.9824], ["O", 0.6098, 0.0981, 0.7862], ["O", 0.0838, 0.434, 0.4397], ["O", 0.8496, 0.526, 0.667], ["Nb", 0.4197, 0.492, 0.9338], ["Nb", 0.6491, 0.6961, 0.7885], ["O", 0.2338, 0.3522, 0.7169], ["O", 0.1181, 0.8637, 0.6827], ["O", 0.1993, 0.8358, 0.851], ["Nb", 0.6066, 0.6922, 0.4516], ["O", 0.1438, 0.6063, 0.4077], ["O", 0.1222, 0.2448, 0.4687], ["Nb", 0.2895, 0.7465, 0.8751], ["Nb", 0.9919, 0.3269, 0.5674], ["O", 0.2525, 0.1155, 0.4243], ["O", 0.8918, 0.4363, 0.5738], ["O", 0.098, 0.022, 0.6334], ["O", 0.0969, 0.5964, 0.768], ["O", 0.3023, 0.3945, 0.8256], ["O", 0.3453, 0.8386, 0.4059], ["O", 0.5997, 0.474, 0.556], ["O", 0.897, 0.5359, 0.7443], ["Hf", 0.2188, 0.4535, 0.5411], ["O", 0.9917, 0.3621, 0.7021], ["O", 0.7885, 0.7101, 0.7681], ["O", 0.1471, 0.0449, 0.7251], ["Nb", 0.1296, 0.7132, 0.6859], ["Nb", 0.328, 0.0779, 0.461], ["O", 0.4226, 0.1195, 0.5575], ["O", 0.0918, 0.1207, 0.9897], ["O", 0.9743, 0.9298, 0.8413], ["Nb", 0.2401, 0.4533, 0.8612], ["O", 0.5772, 0.1426, 0.4102], ["O", 0.3523, 0.6437, 0.9154], ["O", 0.5212, 0.293, 0.5979], ["O", 0.2967, 0.5348, 0.9638], ["Nb", 0.6507, 0.5029, 0.8517], ["O", 0.5459, 0.401, 0.4398], ["O", 0.5618, 0.7068, 0.8285], ["Nb", 0.011, 0.2783, 0.437], ["O", 0.2872, 0.1996, 0.6136], ["Nb", 0.5647, 0.2402, 0.4453], ["O", 0.3313, 0.3458, 0.5492], ["Nb", 0.8455, 0.5243, 0.6166], ["O", 0.4965, 0.7826, 0.4708], ["Nb", 0.6379, 0.6279, 0.9273], ["O", 0.2766, 0.926, 0.4759], ["O", 0.1159, 0.9981, 0.7938], ["O", 0.6962, 0.6471, 0.8801], ["O", 0.1035, 0.8253, 0.4288], ["O", 0.4761, 0.3182, 0.7827], ["Nb", 0.6017, 0.2426, 0.8011], ["O", 0.7229, 0.7704, 0.4344], ["O", 0.584, 0.2099, 0.8461], ["Hf", 0.8572, 0.6815, 0.8479], ["O", 0.9433, 0.6605, 0.4381], ["Hf", 0.013, 0.0177, 0.7561], ["O", 0.6403, 0.2173, 0.4853], ["O", 0.8814, 0.3464, 0.9835], ["O", 0.7954, 0.076, 0.5018], ["Hf", 0.0918, 0.8546, 0.8112], ["O", 0.9732, 0.7142, 0.8143], ["O", 0.9556, 0.9019, 0.9821], ["O", 0.7597, 0.2515, 0.7908], ["Nb", 0.25, 0.6941, 0.9512], ["O", 0.9841, 0.172, 0.7781], ["O", 0.7168, 0.3003, 0.4303], ["O", 0.841, 0.021, 0.7828], ["O", 0.7468, 0.819, 0.8316], ["O", 0.5541, 0.0514, 0.9152], ["Hf", 0.1289, 0.1649, 0.6155], ["O", 0.3274, 0.784, 0.9777], ["O", 0.917, 0.2694, 0.8428], ["O", 0.9271, 0.2363, 0.5317], ["Nb", 0.7925, 0.2494, 0.9471], ["Nb", 0.7883, 0.2384, 0.5072], ["O", 0.9521, 0.023, 0.7034], ["O", 0.2356, 0.5737, 0.5772], ["Nb", 0.4663, 0.4689, 0.7974], ["O", 0.0937, 0.4032, 0.8699], ["O", 0.7198, 0.2656, 0.5485], ["O", 0.795, 0.3855, 0.4885], ["Nb", 0.9295, 0.3895, 0.8733], ["O", 0.0052, 0.8482, 0.7629], ["O", 0.328, 0.4606, 0.4261], ["O", 0.0431, 0.0567, 0.5048], ["O", 0.1238, 0.1744, 0.5632], ["Nb", 0.3541, 0.8202, 0.4523], ["Hf", 0.9467, 0.689, 0.7612], ["O", 0.7525, 0.5967, 0.9545], ["Nb", 0.9603, 0.8078, 0.4373], ["O", 0.4233, 0.2033, 0.462]]}, "structure_after_r2scan": {"lattice_angstrom": [[12.219, 0.0, 0.0], [0.0, 12.219, 0.0], [0.0, 0.0, 39.511]], "sites_fractional": [["In", 0.9893, 0.0049, 0.3817], ["In", 0.2233, 0.2174, 0.3801], ["In", 0.9781, 0.5194, 0.4022], ["In", 0.218, 0.7394, 0.3858], ["In", 0.4858, 0.9955, 0.391], ["In", 0.7794, 0.2823, 0.38], ["In", 0.4745, 0.4843, 0.3935], ["In", 0.7617, 0.7574, 0.3804], ["As", 0.1199, 0.3825, 0.3509], ["As", 0.3769, 0.1163, 0.3466], ["As", 0.1216, 0.8807, 0.3454], ["As", 0.3648, 0.6178, 0.3498], ["As", 0.6164, 0.3832, 0.3493], ["As", 0.8665, 0.127, 0.3441], ["As", 0.6136, 0.8758, 0.3502], ["As", 0.8782, 0.613, 0.3481], ["In", 0.0068, 0.2553, 0.31], ["In", 0.2499, 0.9979, 0.3075], ["In", 0.9967, 0.7472, 0.3096], ["In", 0.247, 0.4938, 0.3101], ["In", 0.5015, 0.2509, 0.3098], ["In", 0.7406, 0.9943, 0.3091], ["In", 0.4918, 0.7414, 0.3116], ["In", 0.7462, 0.4991, 0.3091], ["As", 0.125, 0.125, 0.2706], ["As", 0.375, 0.375, 0.2706], ["As", 0.125, 0.625, 0.2706], ["As", 0.375, 0.875, 0.2706], ["As", 0.625, 0.125, 0.2706], ["As", 0.875, 0.375, 0.2706], ["As", 0.625, 0.625, 0.2706], ["As", 0.875, 0.875, 0.2706], ["In", 0.0, 0.0, 0.2319], ["In", 0.25, 0.25, 0.2319], ["In", 0.0, 0.5, 0.2319], ["In", 0.25, 0.75, 0.2319], ["In", 0.5, 0.0, 0.2319], ["In", 0.75, 0.25, 0.2319], ["In", 0.5, 0.5, 0.2319], ["In", 0.75, 0.75, 0.2319], ["As", 0.125, 0.375, 0.1933], ["As", 0.375, 0.125, 0.1933], ["As", 0.125, 0.875, 0.1933], ["As", 0.375, 0.625, 0.1933], ["As", 0.625, 0.375, 0.1933], ["As", 0.875, 0.125, 0.1933], ["As", 0.625, 0.875, 0.1933], ["As", 0.875, 0.625, 0.1933], ["In", 0.0, 0.25, 0.1546], ["In", 0.25, 0.0, 0.1546], ["In", 0.0, 0.75, 0.1546], ["In", 0.25, 0.5, 0.1546], ["In", 0.5, 0.25, 0.1546], ["In", 0.75, 0.0, 0.1546], ["In", 0.5, 0.75, 0.1546], ["In", 0.75, 0.5, 0.1546], ["As", 0.125, 0.125, 0.116], ["As", 0.375, 0.375, 0.116], ["As", 0.125, 0.625, 0.116], ["As", 0.375, 0.875, 0.116], ["As", 0.625, 0.125, 0.116], ["As", 0.875, 0.375, 0.116], ["As", 0.625, 0.625, 0.116], ["As", 0.875, 0.875, 0.116], ["In", 0.0057, 0.994, 0.0793], ["In", 0.2607, 0.2437, 0.0747], ["In", 0.9947, 0.5042, 0.0772], ["In", 0.2541, 0.7496, 0.0794], ["In", 0.4959, 0.002, 0.0744], ["In", 0.7444, 0.2556, 0.0787], ["In", 0.5014, 0.4988, 0.0783], ["In", 0.7507, 0.7487, 0.0764], ["As", 0.1177, 0.3697, 0.0399], ["As", 0.3923, 0.1385, 0.0282], ["As", 0.1436, 0.8848, 0.0411], ["As", 0.3775, 0.6257, 0.0409], ["As", 0.6375, 0.3917, 0.0383], ["As", 0.8735, 0.1226, 0.046], ["As", 0.6239, 0.8706, 0.0378], ["As", 0.8739, 0.6233, 0.0338], ["In", 0.9867, 0.2415, 0.0043], ["In", 0.2309, 0.0283, 0.9972], ["In", 0.0134, 0.7609, 0.0065], ["In", 0.2184, 0.5247, 0.0096], ["In", 0.5573, 0.2752, 0.989], ["In", 0.7432, 0.024, 0.0049], ["In", 0.4843, 0.7535, 0.9974], ["In", 0.7764, 0.4737, 0.9911], ["O", 0.7256, 0.4429, 0.6064], ["O", 0.4251, 0.8037, 0.8698], ["O", 0.9054, 0.844, 0.3928], ["O", 0.065, 0.1689, 0.4011], ["Hf", 0.5966, 0.8114, 0.8614], ["Nb", 0.8743, 0.9223, 0.873], ["O", 0.7312, 0.5843, 0.8184], ["O", 0.5509, 0.5696, 0.7714], ["Hf", 0.6508, 0.0865, 0.8727], ["O", 0.2892, 0.6765, 0.4465], ["O", 0.7876, 0.508, 0.4212], ["O", 0.1539, 0.9656, 0.9524], ["O", 0.715, 0.9297, 0.8893], ["O", 0.454, 0.3726, 0.9573], ["O", 0.2066, 0.4172, 0.6378], ["O", 0.2418, 0.6858, 0.7129], ["O", 0.0148, 0.5711, 0.6085], ["O", 0.5559, 0.506, 0.9028], ["O", 0.1952, 0.7746, 0.9113], ["O", 0.2695, 0.1236, 0.5042], ["O", 0.3294, 0.4205, 0.8973], ["O", 0.652, 0.5637, 0.4757], ["Nb", 0.1312, 0.3594, 0.6782], ["Nb", 0.8642, 0.1611, 0.8047], ["Nb", 0.3961, 0.2329, 0.5771], ["O", 0.2137, 0.7538, 0.7829], ["Nb", 0.9398, 0.5281, 0.6909], ["O", 0.9612, 0.9949, 0.4337], ["Nb", 0.1342, 0.1818, 0.5129], ["O", 0.9134, 0.5353, 0.8611], ["O", 0.7382, 0.1801, 0.9047], ["Nb", 0.2174, 0.5212, 0.4425], ["O", 0.5873, 0.9601, 0.8387], ["O", 0.5962, 0.7798, 0.9163], ["O", 0.6889, 0.3597, 0.955], ["O", 0.7378, 0.9444, 0.9589], ["Nb", 0.6501, 0.3605, 0.5739], ["O", 0.1241, 0.4198, 0.5773], ["O", 0.1933, 0.6801, 0.6381], ["O", 0.5113, 0.8996, 0.9691], ["O", 0.9244, 0.35, 0.4025], ["O", 0.9551, 0.9891, 0.9075], ["O", 0.4744, 0.5082, 0.84], ["Nb", 0.2251, 0.6316, 0.7582], ["O", 0.5166, 0.6141, 0.9577], ["Nb", 0.7157, 0.4351, 0.4523], ["O", 0.1149, 0.3426, 0.5221], ["O", 0.9282, 0.8568, 0.4813], ["O", 0.0938, 0.5416, 0.6766], ["O", 0.9901, 0.693, 0.7026], ["O", 0.2442, 0.5989, 0.8527], ["O", 0.8993, 0.3358, 0.9116], ["O", 0.6827, 0.1623, 0.9768], ["Nb", 0.9308, 0.0099, 0.4794], ["O", 0.3371, 0.538, 0.7742], ["O", 0.6173, 0.8358, 0.7711], ["Hf", 0.6914, 0.9521, 0.7973], ["O", 0.4486, 0.9767, 0.4427], ["O", 0.8859, 0.7747, 0.8825], ["O", 0.7407, 0.4083, 0.8671], ["O", 0.911, 0.1925, 0.4608], ["Nb", 0.1628, 0.5435, 0.6124], ["O", 0.8998, 0.1381, 0.9593], ["O", 0.9982, 0.2628, 0.606], ["O", 0.8035, 0.6589, 0.5871], ["O", 0.5532, 0.625, 0.4124], ["O", 0.7921, 0.0583, 0.8415], ["O", 0.2305, 0.513, 0.4903], ["Nb", 0.6103, 0.9285, 0.9361], ["Nb", 0.01, 0.0115, 0.9539], ["O", 0.6148, 0.4029, 0.8111], ["O", 0.1221, 0.2006, 0.6666], ["Nb", 0.0817, 0.0245, 0.6802], ["O", 0.1274, 0.6538, 0.9796], ["O", 0.6059, 0.0921, 0.7828], ["O", 0.0857, 0.4237, 0.438], ["O", 0.8463, 0.5547, 0.655], ["Nb", 0.4162, 0.4897, 0.932], ["Nb", 0.6418, 0.6879, 0.785], ["O", 0.211, 0.3729, 0.7135], ["O", 0.1217, 0.865, 0.6792], ["O", 0.1988, 0.8233, 0.8453], ["Nb", 0.6115, 0.6848, 0.45], ["O", 0.1447, 0.5935, 0.4039], ["O", 0.1284, 0.2347, 0.4662], ["Nb", 0.2879, 0.742, 0.8725], ["Nb", 0.003, 0.3278, 0.5635], ["O", 0.2669, 0.112, 0.423], ["O", 0.9008, 0.4377, 0.5664], ["O", 0.0967, 0.0243, 0.6306], ["O", 0.0853, 0.5841, 0.7606], ["O", 0.3055, 0.3907, 0.8225], ["O", 0.3553, 0.8408, 0.4032], ["O", 0.5974, 0.4465, 0.5439], ["O", 0.8809, 0.5428, 0.733], ["Hf", 0.2312, 0.4534, 0.5378], ["O", 0.9774, 0.3771, 0.6898], ["O", 0.7847, 0.7014, 0.7663], ["O", 0.1416, 0.0472, 0.7224], ["Nb", 0.1332, 0.7133, 0.6804], ["Nb", 0.3357, 0.0719, 0.4609], ["O", 0.4341, 0.1203, 0.5542], ["O", 0.0903, 0.1229, 0.9849], ["O", 0.97, 0.9192, 0.8375], ["Nb", 0.2403, 0.4472, 0.8587], ["O", 0.5768, 0.1371, 0.4086], ["O", 0.3473, 0.6392, 0.9124], ["O", 0.5297, 0.291, 0.5953], ["O", 0.2937, 0.5337, 0.9617], ["Nb", 0.6413, 0.4988, 0.8504], ["O", 0.5544, 0.3919, 0.4378], ["O", 0.5583, 0.7099, 0.8247], ["Nb", 0.0156, 0.2658, 0.4348], ["O", 0.2949, 0.1921, 0.611], ["Nb", 0.572, 0.2319, 0.4444], ["O", 0.341, 0.3442, 0.547], ["Nb", 0.8518, 0.5416, 0.6044], ["O", 0.4963, 0.7709, 0.4682], ["Nb", 0.6345, 0.6253, 0.9249], ["O", 0.2792, 0.9197, 0.4737], ["O", 0.1122, 0.9886, 0.7896], ["O", 0.688, 0.6458, 0.8769], ["O", 0.1133, 0.8167, 0.4263], ["O", 0.4701, 0.3099, 0.7793], ["Nb", 0.5945, 0.2352, 0.7981], ["O", 0.7255, 0.7664, 0.4331], ["O", 0.578, 0.2013, 0.843], ["Hf", 0.8523, 0.6761, 0.8425], ["O", 0.9498, 0.6549, 0.4354], ["Hf", 0.0068, 0.0142, 0.753], ["O", 0.654, 0.2068, 0.4837], ["O", 0.8813, 0.3452, 0.9794], ["O", 0.808, 0.0659, 0.5018], ["Hf", 0.0864, 0.8454, 0.807], ["O", 0.9703, 0.7046, 0.8088], ["O", 0.9527, 0.9021, 0.9799], ["O", 0.7528, 0.2468, 0.7879], ["Nb", 0.2468, 0.6931, 0.9485], ["O", 0.9778, 0.1671, 0.7754], ["O", 0.7241, 0.2899, 0.4288], ["O", 0.8359, 0.0171, 0.7789], ["O", 0.7484, 0.8175, 0.8296], ["O", 0.551, 0.0454, 0.9112], ["Hf", 0.1349, 0.1668, 0.6139], ["O", 0.3262, 0.7812, 0.9746], ["O", 0.9121, 0.2674, 0.8393], ["O", 0.9441, 0.2317, 0.5278], ["Nb", 0.7897, 0.2469, 0.9443], ["Nb", 0.7984, 0.2263, 0.506], ["O", 0.9486, 0.017, 0.6995], ["O", 0.2493, 0.5731, 0.5745], ["Nb", 0.4566, 0.4599, 0.7959], ["O", 0.0939, 0.3972, 0.8667], ["O", 0.7365, 0.2546, 0.5482], ["O", 0.8063, 0.3737, 0.4867], ["Nb", 0.9313, 0.3851, 0.8697], ["O", 0.9959, 0.8446, 0.7586], ["O", 0.329, 0.4479, 0.4224], ["O", 0.054, 0.0484, 0.5036], ["O", 0.1311, 0.1749, 0.5615], ["Nb", 0.3575, 0.8154, 0.4496], ["Hf", 0.9413, 0.6853, 0.7557], ["O", 0.7497, 0.5935, 0.9515], ["Nb", 0.9699, 0.8014, 0.4357], ["O", 0.434, 0.1945, 0.463]]}, "definitions": "The barrier for holes is the channel's valence edge less the insulator's, and that for electrons is the insulator's conduction edge less the channel's. By our own rule, the glass's valence edge passes over one filled level for every 20 anions, which in oxides usually puts it 0.2 to 0.7 eV under the highest, and with nitrogen can put it further. Its conduction edge passes over up to as many empty levels that are spread over fewer than ten atoms.", "run_times": ["r²SCAN and HSE06 on the channel's crystal in our DFT code (8 atoms): 52 s on 16 vCPUs (AMD EPYC).", "melt, quench and vibrations of the glass with PET-MAD, 6 runs (102 atoms): 2,470 to 2,648 s each on 4 vCPUs (AMD EPYC).", "r²SCAN relaxation of the glass in our DFT code, 6 runs (102 atoms): 309 to 752 s each on 16 vCPUs (AMD EPYC, Intel Xeon).", "levels of the glass in our DFT code, once with HSE06 and twice with dielectric-dependent PBE0, 6 runs (102 atoms): 361 to 757 s each on 16 vCPUs (AMD EPYC, Intel Xeon).", "melt and quench of the insulator on the channel with PET-MAD, 10 runs (253 atoms): 1,070 to 1,550 s each on 16 vCPUs (AMD EPYC).", "r²SCAN relaxation of the stack in our DFT code, 10 runs (253 atoms): 475 to 1,030 s each on 16 vCPUs (AMD EPYC, Intel Xeon)."]}